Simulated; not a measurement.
{"subject": "Diffusion of one Pt adatom on bare tetragonal W₂N(001), of the β-Mo₂N type", "series": ["Adatoms on bare tetragonal W₂N(001), of the β-Mo₂N type, in which the adatom changes", "Pt adatoms on bare faces of compounds and semiconductors, in which the substrate changes"], "substrate": "The cell has W₆₄N₃₂ and one adatom, in 12.10 × 12.10 Å at 90°, and is 21.8 Å high. The slab was cut from the bulk crystal, with 4 atomic layers. The lowest 2 are held at the bulk's places. The best arrangements from annealing with the learned potential PET-MAD-S were at most 0.01 eV lower in DFT. Its lattice constants are r²SCAN+rVV10's. This ordered crystal is a model of the cubic phase, whose N atoms are disordered. So a structure in which the slab's atoms have moved far can count some of that gain as binding. The clean slab was relaxed in each semilocal method, also from one random shake, which found nothing lower by over 0.02 eV.", "method": {"rev-vdW-DF2": "Plane-wave PAW in the DFT code, with a cutoff of 510 eV (the middle of a smooth one), 3 × 3 k-points centred on Γ, Gaussian smearing of 0.15 eV extrapolated to zero, and a dipole correction. Sites and saddles were run without spin, unless a test of each found a lower magnetic state. Each site and saddle is converged to 0.03 eV/Å on DFT's own forces, and each saddle's DFT curvature along its path is negative or nearly zero, unless a doubt says otherwise. Forces had an SCF tolerance of 1e-6 eV an atom, which is looser than the default. Each energy had the default, and the program's search for lower electronic states. In a magnetic slab that search keeps the order of the slab's moments.", "r²SCAN+rVV10": "Converged in the same way in the same cell, with a cutoff of 570 eV. Its points began at rev-vdW-DF2's, and it had no search of its own for other sites or paths.", "RPBE": "Converged in the same way in the same cell, with a cutoff of 510 eV. Its points began at rev-vdW-DF2's, and it had no search of its own for other sites or paths.", "search": "The learned potential PET-MAD-S v1.6.0 and then PET-OMAD-S v1.0.0, corrected to this case's 21 rev-vdW-DF2 points, proposed the structures. From 9 unlike places it found 1 site and traced 2 paths between sites. Exchange with the surface's atoms isn't covered. Every energy here is DFT's, but which sites a saddle joins, and the stability of each point in other directions, rest on that corrected potential.", "left_out": "The energies have no zero-point or thermal part, and no spin–orbit coupling. The cell is neutral, and the surface has no defects but those named."}, "known_errors": ["Against 87 measured barriers on flat faces, mostly of metals, r²SCAN+rVV10's median error is 26% (0.08 eV), more often too high than too low, which misses our mark of 20%. Between cases that share an adatom or a substrate and differ by over 0.1 eV, it has the right order in 169 of 186 pairs, with a mean error of 47% of the mean difference. The measurements have errors too, and those of different laboratories sometimes differ severalfold. Only 9 of them aren't on metals (Ge(001), Si(001), TiO2(110), graphene), and there the median error is 31% (0.09 eV), or 26% in PBEsol.", "Against 26 measured adsorption energies of metal atoms, nearly all on metals, r²SCAN+rVV10's median error is 26% (0.53 eV; always guessing the measured median gives 15%), and it binds too strongly in 21. That misses our mark of 10%.", "A harder search from other starts, begun on another potential, was made for 19 random cases of this sort (4 slower ones, on the less symmetric faces above all, had not ended, and may do worse). It changed 1 of 18 barriers by over 0.03 eV (+0.12 eV), and 3 more had a value in only one of the searches. Rearranged structures are only met by chance, and it met one over 0.1 eV below the usual search's lowest in 4 of those cases. In one its lowest site was 0.1 eV (3%) lower.", "Thicker or wider slabs of this sort weren't tried with an adatom."], "meanings": "An adsorption energy is from the clean slab and the free atom, and is negative where the atom binds. A barrier for hopping is the highest saddle on the lowest route that was found from the adatom's lowest site to a copy of it, less that site's energy. A structure counts as rearranged, and not as a site, if an atom of the slab has left its place, or if the adatom lies over 2 Å below where it would touch the slab from above (by covalent radii).", "doubts": ["Some of these results are doubtful; see the notes after them."], "energies_eV": {"barrier for hopping, in the easiest direction": {"rev-vdW-DF2": 1.622, "r²SCAN+rVV10": 1.577, "RPBE": 1.48}, "barrier for hopping, in any other direction": {"rev-vdW-DF2": 1.749, "r²SCAN+rVV10": 1.748, "RPBE": 1.616}, "adsorption energy": {"rev-vdW-DF2": -6.485, "r²SCAN+rVV10": -6.588, "RPBE": -5.542}}, "agreement_between_methods": ["The barrier for hopping spans 0.142 eV among these 3 methods, or 9% of their mean size.", "The adsorption energy spans 1.046 eV among these 3 methods, or 17% of their mean size.", "They agree on the sign of each energy that more than one of them gives."], "rates_per_second": {"about": "At 25, 100, 250 and 400 °C, for crossing one copy of that saddle from the site that its barrier counts from, by transition-state theory with no tunnelling or recrossing. Every method takes rev-vdW-DF2's prefactors, which treat the adatom alone, on a held slab, as a quantum harmonic oscillator. The prefactors haven't been checked against measurements, and an error of 0.1 eV in a barrier changes a rate 49-fold at 25 °C and 5.6-fold at 400 °C.", "hopping, in the easiest direction": {"prefactor": "2.4e12, 2.4e12, 2.4e12, 2.4e12 (from vibrations of 1.6, 2.3 and 3.6 THz at the site, and 1.2 and 4.5 THz across the saddle)", "rev-vdW-DF2": "9.2e-16, 3.0e-10, 5.7e-4, 1.7e0", "r²SCAN+rVV10": "5.3e-15, 1.2e-9, 1.6e-3, 3.8e0", "RPBE": "2.3e-13, 2.5e-8, 1.3e-2, 2.0e1", "fastest_over_slowest": "2.5e2, 83, 23, 12"}, "hopping, in any other direction": {"prefactor": "2.7e12, 2.7e12, 2.7e12, 2.7e12 (from vibrations of 1.6, 2.3 and 3.6 THz at the site, and 1.1 and 4.3 THz across the saddle)", "rev-vdW-DF2": "7.4e-18, 6.5e-12, 3.9e-5, 2.2e-1", "r²SCAN+rVV10": "7.7e-18, 6.7e-12, 3.9e-5, 2.2e-1", "RPBE": "1.3e-15, 4.1e-10, 7.4e-4, 2.2e0", "fastest_over_slowest": "1.8e2, 63, 19, 9.9"}}, "routes_in_rev-vdW-DF2": {"barrier for hopping, in the easiest direction": "On the corrected potential the route has 1 move, of 4.3 Å, and advances by (3.0, -3.0) Å.", "barrier for hopping, in any other direction": "On the corrected potential the route has 1 move, of 4.3 Å, and advances by (-3.0, -3.0) Å."}, "sites_and_saddles_in_rev-vdW-DF2": {"lowest site": {"nearest_neighbours_A": "2 W at 2.70, 2 W at 2.78", "height_over_the_clean_slab's_outermost_atom_A": 1.5, "most_displaced_atom_of_the_slab": "W, by 0.08 Å", "adatom's_Bader_charge_e": -0.77, "adatom's_Hirshfeld_moment_muB": 0.0, "change_in_the_work_function_eV": 0.14, "atoms_around_the_adatom_A": "Pt 0.00 0.00 0.00; W 1.46 -1.46 -1.73; W -1.46 1.46 -1.73; W -1.48 -1.48 -1.83; W 1.48 1.48 -1.83; N 0.00 -3.05 -1.54; N 3.06 0.00 -1.54; N -3.06 0.00 -1.54; N 0.00 3.06 -1.54; W 0.00 0.00 -3.56"}, "saddle of the hop in the easiest direction": {"energy_over_the_lowest_site_eV": 1.622, "nearest_neighbours_A": "1 W at 2.38", "height_over_the_clean_slab's_outermost_atom_A": 1.94, "most_displaced_atom_of_the_slab": "N, by 0.39 Å", "adatom's_Bader_charge_e": -0.63, "adatom's_Hirshfeld_moment_muB": 0.0, "change_in_the_work_function_eV": 0.19, "adatom's_rough_share_of_the_motion_along_the_path": 0.86, "atoms_around_the_adatom_A": "Pt 0.00 0.00 0.00; W 0.80 0.80 -2.10; N -0.86 -0.86 -2.32; W -2.24 0.65 -2.28; W 0.65 -2.25 -2.28; N 2.26 2.26 -1.92; W -2.41 -2.42 -2.21"}, "saddle of the hop in another direction": {"energy_over_the_lowest_site_eV": 1.749, "nearest_neighbours_A": "1 W at 2.41", "height_over_the_clean_slab's_outermost_atom_A": 1.9, "most_displaced_atom_of_the_slab": "N, by 0.37 Å", "adatom's_Bader_charge_e": -0.62, "adatom's_Hirshfeld_moment_muB": 0.0, "change_in_the_work_function_eV": 0.2, "adatom's_rough_share_of_the_motion_along_the_path": 0.95, "atoms_around_the_adatom_A": "Pt 0.00 0.00 0.00; W 0.60 -0.60 -2.25; N -0.95 0.95 -2.26; W 0.66 2.40 -2.13; W -2.40 -0.66 -2.13; N 2.14 -2.14 -1.95; W -2.42 2.42 -2.30"}}, "clean_surface": {"work_function_eV": {"rev-vdW-DF2": 4.22, "r²SCAN+rVV10": 3.87, "RPBE": 3.7}, "top_layer's_d_band_centre_from_the_Fermi_level_eV": {"rev-vdW-DF2": {"W": -0.22}}, "largest_Hirshfeld_moment_of_an_atom_muB": {"rev-vdW-DF2": 0.0, "r²SCAN+rVV10": 0.42, "RPBE": 0.0}}, "free_atom": {"moment_muB": {"rev-vdW-DF2": 2.0, "r²SCAN+rVV10": 2.0, "RPBE": 2.0}, "has_fractional_occupations_in": ["rev-vdW-DF2"]}, "notes_on_the_results": {"doubts": ["The clean slab is magnetic in r²SCAN+rVV10 (up to 0.42 μB on an atom), but not in rev-vdW-DF2 and RPBE. That magnetism may be an error of the functional, which its values then carry."]}, "run_times": ["r²SCAN+rVV10 relaxation of a clean slab (96 atoms): 4,241 s on 16 vCPUs (AMD EPYC).", "rev-vdW-DF2 relaxation of a clean slab, 2 runs (96 atoms): 83 to 609 s each on 16 vCPUs (AMD EPYC).", "search for sites and paths on the learned potential PET-MAD-S v1.6.0 (97 atoms): 408 s on 8 vCPUs (AMD EPYC).", "rev-vdW-DF2 single points that steer the search in the DFT code, 5 runs (97 atoms): 196 to 393 s each on 16 vCPUs (AMD EPYC, Intel Xeon 6975P-C).", "search for sites and paths on the learned potential PET-OMAD-S v1.0.0, corrected to the DFT points so far, 3 runs (97 atoms): 122 to 397 s each on 8 vCPUs (AMD EPYC).", "rev-vdW-DF2 points that settle a minimum, and its search for lower states, in the DFT code (97 atoms): 887 s on 16 vCPUs (Intel Xeon 6975P-C).", "rev-vdW-DF2 points that settle a saddle, and its search for lower states, in the DFT code, 2 runs (97 atoms): 1,046 to 1,232 s each on 16 vCPUs (Intel Xeon, Intel Xeon 6975P-C).", "rev-vdW-DF2 single point of a clean slab, with the search for lower states, in the DFT code (96 atoms): 494 s on 16 vCPUs (AMD EPYC).", "rev-vdW-DF2 states of a free atom in the DFT code (1 atoms): 52 s on 8 vCPUs (AMD EPYC).", "rev-vdW-DF2 single points for the adatom's vibrations in the DFT code, 3 runs (97 atoms): 351 to 482 s each on 16 vCPUs (AMD EPYC, Intel Xeon, Intel Xeon 6975P-C).", "single point of the clean slab, with no result as it ran out of memory: 3,900 s on 16 vCPUs (AMD EPYC 9755).", "r²SCAN+rVV10 single point of a clean slab, with the search for lower states, in the DFT code (96 atoms): 2,518 s on 32 vCPUs (AMD EPYC 9755).", "r²SCAN+rVV10 states of a free atom in the DFT code (1 atoms): 323 s on 8 vCPUs (AMD EPYC).", "r²SCAN+rVV10 points that settle a minimum, and its search for lower states, in the DFT code (97 atoms): 2,856 s on 32 vCPUs (Intel Xeon).", "r²SCAN+rVV10 points that settle a saddle, and its search for lower states, in the DFT code, 2 runs (97 atoms): 3,158 to 3,387 s each on 32 vCPUs (AMD EPYC, AMD EPYC 9755).", "RPBE relaxation of a clean slab, 2 runs (96 atoms): 103 to 472 s each on 16 vCPUs (AMD EPYC).", "RPBE single point of a clean slab, with the search for lower states, in the DFT code (96 atoms): 574 s on 16 vCPUs (AMD EPYC).", "RPBE states of a free atom in the DFT code (1 atoms): 31 s on 8 vCPUs (AMD EPYC).", "RPBE points that settle a minimum, and its search for lower states, in the DFT code (97 atoms): 771 s on 16 vCPUs (Intel Xeon).", "RPBE points that settle a saddle, and its search for lower states, in the DFT code, 2 runs (97 atoms): 1,262 to 1,333 s each on 16 vCPUs (Intel Xeon 6975P-C)."]}